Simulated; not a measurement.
{"formula": "Mn3CoSi4", "space_group": "R3", "property": "relaxed structure and formation energy", "method": {"name": "r²SCAN", "program": "dft", "known_error": "On magnetic metals in our tests, it missed measured formation enthalpies by 0.08 eV per atom and volumes by 2% on average. Its competing phases and elements may have used one too. Put on one zero, their energies agreed within 0.13 meV per atom in nine of ten, but about one magnetic run in fifty ended in another state."}, "notes": ["A learned potential took the relaxation's first steps, and DFT finished it. No distortion of lower symmetry was looked for, except any that an order of spins or orbitals brings, so the crystal may be unstable against one.", "The hull is built from a list of measured and predicted phases of these elements, in the same method. Most of those were relaxed by a learned potential and then loosely by DFT, which in a few left the potential's cell as it was.", "In our tests the cohesive energies of 22 transition metals missed by 0.4 eV per atom on average, and a compound carries its elements' errors in proportion.", "The states at the Fermi level are averaged over about 0.1 eV.", "A label such as Si1 counts that element's sites, in the structure's order.", "The formation energy is relative to antiferromagnetic δ-Mn (lower in r²SCAN than its usual form), ferromagnetic fcc Co (lower in r²SCAN than its usual form) and diamond Si.", "Our list of phases has no other structure of this formula, so none was compared.", "r²SCAN puts the magnetic metals Cr, Fe and Co too low in energy beside many of their compounds, so one that has been made can seem unstable, most of all where that element is among its competing phases. In our tests, the formation energies of CoSb, Co₂P, Zr₂Co, HfCo₂, FeGe, FeSi and Cr₃Si lay about 0.1 to 0.2 eV per atom above measured ones, but those of Pt's alloys with Cr or Fe (CrPt₃, FePt, FePt₃ and Fe₃Pt) lay about as far below.", "r²SCAN can give a metal moments that are too large, or that the real one lacks, and can choose the wrong order."], "structure": {"cell": {"a": 6.394, "c": 7.79}, "sites": [["Mn", "9b", 0.0203, 0.7655, 0], ["Co", "3a", 0, 0, 0.5198], ["Si", "3a", 0, 0, 0.2305], ["Si", "9b", 0.1072, 0.3973, 0.4305]], "relaxed_in": "r²SCAN", "before_relaxation": {"source": "a calculated one from the Open Quantum Materials Database", "space_group": "R3", "cell": {"a": 6.338, "c": 7.731}, "sites": [["Mn", "9b", 0.0157, 0.759, 0], ["Co", "3a", 0, 0, 0.517], ["Si", "3a", 0, 0, 0.2254], ["Si", "9b", 0.102, 0.3927, 0.4312]]}}, "values": {"formation_energy_eV_per_atom": -0.337, "energy_above_hull_meV_per_atom": 44, "cohesive_energy_eV_per_atom": 4.47, "band_gap_eV": 0.0, "states_at_fermi_level_per_eV_per_atom": 0.37, "unenhanced_sommerfeld_coefficient_mJ_per_K2_per_mol_of_atoms": 0.86, "density_g_per_cm3": 6.07, "volume_Å3_per_atom": 11.49, "magnetic_order": "ferromagnetic", "kind_of_order_is_decided_in_this_method": true, "net_moment_μB_per_formula_unit": 6.26, "dimensions_of_bonding": 3, "is_polar": true, "nearest_neighbours_Å": {"Co–Si": 2.25, "Mn–Si": 2.32}, "neighbours": {"Mn": "7 Si at 2.32 to 2.51 Å, 4 Mn (2 at 2.72 and 2 at 2.78 Å) and 2 Co at 2.79 Å", "Co": "7 Si (1 at 2.25, 3 at 2.38 and 3 at 2.49 Å) and 6 Mn at 2.79 Å", "Si1": "1 Co at 2.25 Å, 6 Mn (3 at 2.38 and 3 at 2.51 Å) and 6 Si (3 at 2.76 and 3 at 2.83 Å)", "Si2": "5 Mn at 2.32 to 2.51 Å, 2 Co at 2.38 and 2.49 Å and 6 Si at 2.76 to 2.83 Å"}, "lowest_mixture_of_other_formulas": [{"formula": "Mn5Si3", "space_group": "P6_3/mcm", "share_of_atoms": 0.5, "formation_energy_eV_per_atom": -0.378, "structure_is_from": "the Materials Project"}, {"formula": "CoSi2", "space_group": "Fm-3m", "share_of_atoms": 0.375, "formation_energy_eV_per_atom": -0.401, "structure_is_from": "the Materials Project"}, {"formula": "MnSi", "space_group": "P2_13", "share_of_atoms": 0.125, "formation_energy_eV_per_atom": -0.332, "structure_is_from": "the Materials Project"}], "energy_above_that_mixture_meV_per_atom": 44}, "notes_on_the_results": {"notes": ["The relaxed crystal is itself among the listed phases, one from OQMD."]}, "run_times": {"relaxation_and_ground_state": ["The learned potential PET-OMat, first guess at the structure, which DFT may not use (8 atoms): 10 s on 4 vCPUs (AMD EPYC).", "r²SCAN single point, 5 runs (8 atoms): from 8 s (108 k-points, spin-polarised) to 21 s (432 k-points, spin-polarised, light settings) on 4 vCPUs (AMD EPYC), summing to 66 s.", "r²SCAN single point, 10 runs (spin-polarised): from 7 s (16 atoms, 6×6×6 k-mesh, light settings) to 52 s (16 atoms, 512 k-points) on 16 vCPUs, summing to 3.7 min.", "r²SCAN relaxation, 5 runs (spin-polarised): from 12 s (8 atoms, 432 k-points, 7 steps) to 74 s (16 atoms, 192 k-points, 6 steps) on 16 vCPUs (AMD EPYC), summing to 2.9 min.", "r²SCAN single point, 2 runs (8 atoms, spin-polarised, light settings): 61 s (432 k-points) and 2.6 min (324 k-points) on 4 vCPUs (AMD EPYC).", "r²SCAN single point, 4 runs (spin-polarised, light settings): from 2.7 min (8 atoms, 432 k-points) to 11 min (16 atoms, 216 k-points) on 16 vCPUs, summing to 22 min.", "r²SCAN single point with band energies (8 atoms, 1,024 k-points, bands at 468 k-points, spin-polarised): 25 s on 16 vCPUs (AMD EPYC).", "Together these used 8.1 vCPU-hours."]}}